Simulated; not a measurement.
{"formula": "Cu3F8", "space_group": "P2_1/c", "property": "refractive index and optical absorption", "method": {"name": "r²SCAN by independent particles, moved to HSE06's gap, without excitons, local fields, phonons or spin–orbit coupling", "program": "dft", "known_error": "We have no test on magnets, and in our tests on 54 other crystals with direct gaps over 1.2 eV, it missed the refractive index measured below the gap by 3% on average."}, "notes": ["The onsets share the error of HSE06's gap. In our tests on 44 magnetic insulators of 3d metals, HSE06 missed the measured gap, mostly an edge of absorption, by 0.7 eV on average, and was usually too wide.", "Coordinates of k are in the reciprocal axes of the conventional cell.", "The remaining notes are on the crystal's structure and ground state.", "r²SCAN can choose the wrong magnetic order, or give one to a crystal that really has none."], "caution": "Some of these results are doubtful; see the notes after them.", "values": {"refractive_index_at_long_wavelengths": 2.05, "electronic_permittivity": 4.19, "refractive_index_at_589_nm": 2.43, "refractive_index_at_589_nm_by_polarisation": {"at 30° from c": 2.01, "along b": 2.49, "at 56° from a": 2.74}, "birefringence_at_long_wavelengths": 0.363, "birefringence_at_589_nm": 0.734, "abbe_number": null, "onset_of_direct_absorption_at_1_per_μm_eV": 2.51, "onset_above_band_gap_eV": 0.04, "onset_of_direct_absorption_at_10_per_μm_eV": 2.53, "direct_absorption_at_589_nm_per_μm": 0, "efficiency_of_an_ideal_solar_cell_0.5_μm_thick_by_direct_absorption_percent": 12.2}, "structure": {"cell": {"a": 5.009, "b": 11.228, "c": 5.084, "beta": 115.96}, "sites": [["Cu", "2a", 0, 0, 0], ["Cu", "4e", 0.373, 0.1853, 0.6144], ["F", "4e", -0.1009, 0.5783, 0.1497], ["F", "4e", 0.1599, 0.1843, 0.851], ["F", "4e", 0.405, 0.6975, 0.1051], ["F", "4e", 0.6205, 0.0642, 0.8473]], "relaxed_in": "r²SCAN", "starting_structure": "a guess, made by putting other elements into another crystal's structure, and relaxing or resizing it with learned potentials"}, "ground_state": {"method": "r²SCAN", "program": "dft", "energy_above_hull_meV_per_atom": 20, "magnetic_order": "ferrimagnetic"}, "notes_on_the_results": {"notes": ["Every transition is moved up by 1.60 eV, which makes the least direct gap 2.51 eV, as in HSE06. The band gap in HSE06 is 2.46 eV, and without phonons nothing is absorbed between the two.", "The transition across r²SCAN's least direct gap, at a point near k = (0.05, 0, −0.45), is weak: its Kane energy 2|p|²/m is 0.09 eV, as a mean over polarisations. That is summed over the 2 transitions within about 0.03 eV of the lowest. No transition at that point up to 3.0 eV higher has a mean Kane energy of 1 eV. But absorption is strong just above that gap, so the transition across the least direct gap doesn't describe the edge.", "The polarisations' onsets lie close together: their spread, from where one reaches 1 per μm to where all do, is 0.01 eV.", "Up to 10 eV, the mean ε₂, smoothed, has peaks of 6.9 at 2.7 eV, 3.2 at 5.1 eV and 1.7 at 7.1 eV.", "The mean index rises by 1.2453 from 656 to 486 nm, for an Abbe number of 1.2, which doesn't count, since the crystal absorbs at or near those wavelengths.", "Sunlight (AM1.5G) offers 6.7 mA/cm² above the band gap of 2.46 eV, of which a film 500 nm thick on a mirror, with no reflection at its front, absorbs 6.1. With only the radiative loss of a perfect absorber with that gap, a film's efficiency would be 12.2%. That is as uncertain as the absorption near the edge.", "The shift exceeds the gap that it corrects, so the strength of the absorption near the edge is uncertain. Where that absorption is strong, the index is uncertain too, even at long wavelengths. In a magnet one shift for all transitions is crude, and those within an ion's own shell, which colour many such crystals, are missing.", "The remaining notes are on the crystal's structure and ground state.", "The crystal's relaxation moved far from the starting structure.", "Without a U, the gap in r²SCAN of a compound with moments on an open d shell can be several times too narrow."]}, "run_times": {"this_property": ["HSE06 single point with band energies (22 atoms, 32 k-points, bands at 3 k-points, spin-polarised): 92 s on 16 vCPUs (AMD EPYC).", "r²SCAN single point with independent-particle optics, 2 runs (22 atoms, 168 k-points, spin-polarised): 67 s (1 k-point for the optics, 28 empty bands) and 13 min (59 empty bands) on 16 vCPUs (AMD EPYC).", "Together these used 4.3 vCPU-hours."]}}